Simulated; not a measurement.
{"property": "binding energies and charge levels of a defect pair", "host": "bulk hexagonal BN", "formula": "BN", "space_group": "P6_3/mmc", "defect": "B on a site of N next to C on a site of N", "symbol": "B_N–C_N", "method": "The defects' values and the gaps are calculated by DFT, and not measured. The main ones are the hybrid HSE06's, with PBE0's and r²SCAN's beside them where those were obtained. The program is the DFT code, a plane-wave PAW code, at 420 eV, with one mean-value k-point in each supercell. In every functional the cell is held at the measured lattice, and the host's sites and the distances between them are r²SCAN's. At each charge r²SCAN relaxed many starts in the small cell (sites, bonds made or broken, spins and random moves), and the best of those in the main cell. HSE06 then relaxed the best few at the charges that might be stable, with further starts where a carrier might settle on one atom. PBE0, whose gap is wider, relaxed HSE06's lowest states again. Charged cells have Kumagai and Oba's correction (Phys. Rev. B 89, 195205), by our own code, with the static permittivity. Band edges are the perfect crystal's in the same functional, a hybrid's from a coarse mesh plus r²SCAN's change to a fine one, and they aren't shifted to the measured gap. As a check of the size, r²SCAN's lowest structures were relaxed again in the large cell. There is no spin–orbit coupling, dispersion term or vibrational energy. Each run's spin is collinear and fixed. Open shells with no net spin were tried only on dangling bonds in a covalent crystal, or where some moments had turned over by themselves. Holes on separate anions were mostly tried only with parallel spins, so their net spin is undecided.", "known_error": "Against 60 measured levels of pairs, most of them in Si and none a deep one in an oxide, this method's HSE06 missed by 0.09 eV on average and by at most 0.42, so close levels or spins may be in the wrong order, and 14 of the 60 came out metastable or at or beyond a band's edge. Against 18 measured binding energies HSE06 missed by 0.21 eV on average and by at most 0.74, nearly always binding too strongly. Other functionals' values weren't checked against measurements. Levels in wide-gap oxides and nitrides are probably less sure, since they move with the share of exact exchange. The large cell moved about 95% of r²SCAN's levels and bindings by 0.09 eV or less, though it tends to move a layered host's further. Searching 61 defects again, with three times the random moves, found a lower state in HSE06 for 5 of them, by 0.2 to 0.5 eV, and at 7 of 183 stable charges.", "definitions": "The two parts are nearest neighbours of their kinds of site, and an interstitial lies beside its partner or on an atom beside it. A binding energy is the separate parts' energy less the pair's, so it's positive where they attract. At a fixed charge the parts share it in the cheapest way that their counted states allow, which may leave a hole (h⁺) or an electron (e⁻) to the crystal. At a given Fermi level each has its own stable charge, and electrons come and go at that level. A neutral defect is the lowest of its neutral state and its charged ones with their carriers given to the crystal, at the band's edge or self-trapped. Each charge has the lowest sites, shape and spin that were found for it, so a level may join states on unlike sites. Levels are thermodynamic. Stable charges, structures and unlabelled values are HSE06's. A level at or just beyond an edge is of a localised state, and may lie inside the real gap, above all where HSE06's is too narrow. Another functional's values are for the same charges, from its own valence band, and may lie outside its own gap. They're left out where no such state was obtained in it, or its lowest isn't counted. A state isn't counted if a carrier has over 30% of its weight spread on the far half of the atoms, so shallow, hydrogen-like levels are missing, and such a donor or acceptor shows as charged across the gap. Nor is one in which the host breaks down at an extreme charge, by joining its anions with more holes than the parts bring or by further atoms leaving their sites, though most that have a milder charge's shape do count, as do most pairs with v_O at +2. Such states weren't searched in full. A state's energy is its cell's less the perfect cell's, with its electrons exchanged at the valence band's top and no reservoir for its atoms. Its nearest atoms are in Å from its middle. An atom's moment is the spin in its share of the cell, which can be a neighbour's dangling bond's. A small v is a vacancy.", "notes_with_values_in_HSE06_unless_they_name_another_method": ["Some of these results are doubtful; see the notes after them."], "band_gap_eV": {"HSE06": 5.55, "PBE0": 6.3, "r2SCAN": 4.79}, "binding_energies": {"at_fixed_charge": [{"reaction": "B_N(+1) + C_N(+1) + h⁺ → B_N–C_N(+3)", "binding_eV": {"HSE06": 2.06}}, {"reaction": "B_N(+1) + C_N(0) → B_N–C_N(+1)", "binding_eV": {"HSE06": 2.01, "PBE0": 2.01, "r2SCAN": 1.95, "r2SCAN_in_the_large_cell": 1.88}}, {"reaction": "B_N(0) + C_N(0) → B_N–C_N(0)", "binding_eV": {"HSE06": 0.68, "PBE0": 0.67, "r2SCAN": 0.88, "r2SCAN_in_the_large_cell": 0.81}}, {"reaction": "B_N(0) + C_N(-1) → B_N–C_N(-1)", "binding_eV": {"HSE06": 0.08, "PBE0": 0.07, "r2SCAN": 0.23, "r2SCAN_in_the_large_cell": 0.22}}, {"reaction": "B_N(-1) + C_N(-1) → B_N–C_N(-2)", "binding_eV": {"HSE06": -1.2, "PBE0": -1.21, "r2SCAN": -1.11, "r2SCAN_in_the_large_cell": -1.08}}, {"reaction": "B_N(-2) + C_N(-1) → B_N–C_N(-3)", "binding_eV": {"HSE06": -1.83, "PBE0": -1.83, "r2SCAN": -1.79, "r2SCAN_in_the_large_cell": -1.85}}], "by_fermi_level_in_HSE06": [{"fermi_level": "the valence band's top", "reaction": "B_N(+1) + C_N(+1) → B_N–C_N(+3) + e⁻", "binding_eV": {"HSE06": 2.06}}, {"fermi_level": "mid-gap", "reaction": "B_N(0) + C_N(-1) → B_N–C_N(0) + e⁻", "binding_eV": {"HSE06": 0.33}}, {"fermi_level": "the conduction band's bottom", "reaction": "B_N(-2) + C_N(-1) → B_N–C_N(-3)", "binding_eV": {"HSE06": -1.83}}], "between_neutral_defects_in_HSE06": {"binding_eV": {"HSE06": 0.68}, "with_their_carriers_in_the_crystal": []}}, "stable_charges_in_HSE06": [3, 1, 0, -1, -2, -3], "charge_transition_levels": [{"transition": "(+3/+1)", "above_valence_band_eV": {"HSE06": 0.06, "PBE0": 0.43, "r2SCAN": -0.52, "r2SCAN_in_the_large_cell": -0.42}, "below_conduction_band_in_HSE06_eV": 5.49}, {"transition": "(+1/0)", "above_valence_band_eV": {"HSE06": 1.93, "PBE0": 2.3, "r2SCAN": 1.35, "r2SCAN_in_the_large_cell": 1.33}, "below_conduction_band_in_HSE06_eV": 3.63}, {"transition": "(0/-1)", "above_valence_band_eV": {"HSE06": 3.03, "PBE0": 3.41, "r2SCAN": 2.57, "r2SCAN_in_the_large_cell": 2.58}, "below_conduction_band_in_HSE06_eV": 2.52}, {"transition": "(-1/-2)", "above_valence_band_eV": {"HSE06": 4.66, "PBE0": 5.03, "r2SCAN": 4.08, "r2SCAN_in_the_large_cell": 4.08}, "below_conduction_band_in_HSE06_eV": 0.9}, {"transition": "(-2/-3)", "above_valence_band_eV": {"HSE06": 5.27, "PBE0": 5.66, "r2SCAN": 4.77, "r2SCAN_in_the_large_cell": 4.83}, "below_conduction_band_in_HSE06_eV": 0.28}], "levels_of_metastable_charges_between": [{"transition": "(+3/+2)", "above_valence_band_eV": {"HSE06": 0.75, "r2SCAN": 0.01}, "below_conduction_band_in_HSE06_eV": 4.81}], "parts_alone": {"B_N": {"stable_charges_in_HSE06": [1, 0, -1, -2], "charge_transition_levels": [{"transition": "(+1/0)", "above_valence_band_eV": {"HSE06": 0.59, "PBE0": 0.96, "r2SCAN": 0.28, "r2SCAN_in_the_large_cell": 0.26}, "below_conduction_band_in_HSE06_eV": 4.96}, {"transition": "(0/-1)", "above_valence_band_eV": {"HSE06": 3.37, "PBE0": 3.75, "r2SCAN": 2.74, "r2SCAN_in_the_large_cell": 2.78}, "below_conduction_band_in_HSE06_eV": 2.18}, {"transition": "(-1/-2)", "above_valence_band_eV": {"HSE06": 4.65, "PBE0": 5.03, "r2SCAN": 4.09, "r2SCAN_in_the_large_cell": 4.06}, "below_conduction_band_in_HSE06_eV": 0.9}]}, "C_N": {"stable_charges_in_HSE06": [1, 0, -1], "charge_transition_levels": [{"transition": "(+1/0)", "above_valence_band_eV": {"HSE06": 0.07, "PBE0": 0.4, "r2SCAN": -0.17, "r2SCAN_in_the_large_cell": -0.15}, "below_conduction_band_in_HSE06_eV": 5.48}, {"transition": "(0/-1)", "above_valence_band_eV": {"HSE06": 2.43, "PBE0": 2.81, "r2SCAN": 1.93, "r2SCAN_in_the_large_cell": 1.98}, "below_conduction_band_in_HSE06_eV": 3.12}]}}, "states": [{"method": "HSE06", "charge": 3, "stable_for_fermi_levels_eV": [0.0, 0.06], "net_spin_μB": 0, "structure": "One B lies between the sites, with 1 C at 1.54 Å, 2 N at 1.54 to 1.56 Å and 1 B at 1.93 Å. One C lies on a 3-fold site of N, with 4 B at 1.54 to 1.59 Å. A 3-fold site of N is empty, 1.97 Å from the B and 2.36 Å from the C. Those two atoms are 1.54 Å apart. Of the host's other atoms, these have drawn together: B–N from 3.33 to 1.54 Å.", "energy_eV": {"HSE06": 369.477}, "of_which_Kumagai_Oba_correction_eV": 3.03, "nearest_atoms": ["B -0.21 0.56 -0.65", "C -1.08 -0.28 0.32", "B 2.55 0.25 0.32", "B 1.42 -1.77 0.33", "B -0.21 0.55 1.29", "B -1.15 -1.82 0.32", "N 0.01 0.49 -2.17", "N 0.04 1.75 0.32", "B -2.49 0.44 0.32", "N 0.01 0.49 2.81"]}, {"method": "HSE06", "charge": 2, "stable_for_fermi_levels_eV": null, "net_spin_μB": 1, "structure": "One B lies between the sites, with 2 N at 1.44 to 1.58 Å, 1 C at 1.61 Å and 1 B at 1.84 Å. One C lies 0.39 Å from a 3-fold site of N, with 4 B at 1.53 to 1.68 Å. Those two atoms are 1.61 Å apart. Of the host's other atoms, these have drawn apart: B–B from 1.45 to 2.04 Å. Its largest moments, in μB, are 0.32 on B.", "energy_eV": {"HSE06": 370.223}, "of_which_Kumagai_Oba_correction_eV": 1.343}, {"method": "HSE06", "charge": 1, "stable_for_fermi_levels_eV": [0.06, 1.93], "net_spin_μB": 0, "structure": "One B lies 0.56 Å from a 3-fold site of N, with 3 B at 1.54 to 1.92 Å and 1 C at 1.66 Å. One C lies 0.36 Å from a 3-fold site of N, with 4 B at 1.47 to 1.71 Å. Those two atoms are 1.66 Å apart.", "energy_eV": {"HSE06": 369.594}, "of_which_Kumagai_Oba_correction_eV": 0.345, "nearest_atoms": ["B -0.45 -0.69 -0.08", "C 0.45 0.69 0.08", "B 1.03 -0.62 0.38", "B -0.74 1.73 0.04", "B -2.01 -0.28 -0.10", "B 1.92 1.57 0.10", "B -0.44 -2.60 0.13"], "next_state_found": {"method": "HSE06", "higher_by_eV": {"HSE06": 0.17}, "net_spin_μB": 0, "structure": "One C lies 0.35 Å from a 3-fold site of N, with 4 B at 1.47 to 1.72 Å. One B lies 0.56 Å from a 3-fold site of N, with 3 B at 1.55 to 1.92 Å and 1 C at 1.67 Å. Those two atoms are 1.67 Å apart."}}, {"method": "HSE06", "charge": 0, "stable_for_fermi_levels_eV": [1.93, 3.03], "net_spin_μB": 1, "structure": "One C lies on a 3-fold site of N, with 4 B at 1.49 to 1.87 Å. One B lies 0.50 Å from a 3-fold site of N, with 3 B at 1.59 to 1.76 Å and 1 C at 1.87 Å. Those two atoms are 1.87 Å apart. Its largest moments, in μB, are 0.39 on B, 0.12 on B and 0.11 on B.", "energy_eV": {"HSE06": 371.52}, "of_which_Kumagai_Oba_correction_eV": 0, "nearest_atoms": ["C 0.48 0.79 0.13", "B -0.48 -0.79 -0.13", "B 0.90 -0.56 0.62", "B -0.73 1.74 0.17", "B -2.00 -0.28 0.01", "B 1.87 1.61 0.08", "B -0.46 -2.54 0.07"], "next_state_found": {"method": "HSE06", "higher_by_eV": {"HSE06": 0.15}, "net_spin_μB": 1, "structure": "One B lies 0.48 Å from a 3-fold site of N, with 3 B at 1.60 to 1.75 Å and 1 C at 1.90 Å. One C lies on a 3-fold site of N, with 4 B at 1.49 to 1.90 Å. Those two atoms are 1.90 Å apart. Its largest moments, in μB, are 0.39 on B, 0.12 on B and 0.12 on B."}}, {"method": "HSE06", "charge": -1, "stable_for_fermi_levels_eV": [3.03, 4.66], "net_spin_μB": 0, "structure": "One C lies on a 3-fold site of N, with 3 B at 1.48 to 1.51 Å. One B lies on a 3-fold site of N, with 3 B at 1.58 to 1.61 Å. Those two atoms are 2.39 Å apart.", "energy_eV": {"HSE06": 374.548}, "of_which_Kumagai_Oba_correction_eV": 0.343, "nearest_atoms": ["C 0.61 1.02 0.07", "B -0.61 -1.02 -0.07", "B 0.76 -0.40 0.45", "B 1.91 1.77 -0.01", "B -0.68 1.80 0.03", "B -1.99 -0.27 -0.02", "B -0.55 -2.62 -0.25"], "next_state_found": {"method": "HSE06", "higher_by_eV": {"HSE06": 0.12}, "net_spin_μB": 0, "structure": "One B lies 0.36 Å from a 3-fold site of N, with 3 B at 1.59 to 1.61 Å. One C lies on a 3-fold site of N, with 3 B at 1.46 to 1.49 Å. Those two atoms are 2.58 Å apart."}}, {"method": "HSE06", "charge": -2, "stable_for_fermi_levels_eV": [4.66, 5.27], "net_spin_μB": 1, "structure": "One B lies 0.60 Å from a 3-fold site of N, with 3 B at 1.57 to 1.59 Å. One C lies on a 3-fold site of N, with 3 B at 1.45 to 1.48 Å. Those two atoms are 2.64 Å apart. Its largest moments, in μB, are 0.41 on B, 0.12 on B and 0.10 on B.", "energy_eV": {"HSE06": 379.204}, "of_which_Kumagai_Oba_correction_eV": 1.35, "nearest_atoms": ["B -0.64 1.11 0.33", "C 0.64 -1.11 -0.33", "B 0.64 -2.56 -0.35", "B -0.65 -0.43 -0.07", "B 1.90 -0.34 -0.27", "B -1.96 1.87 -0.04", "B 0.72 1.86 -0.01"], "next_state_found": {"method": "HSE06", "higher_by_eV": {"HSE06": 0.03}, "net_spin_μB": 1, "structure": "One C lies on a 3-fold site of N, with 3 B at 1.48 to 1.49 Å. One B lies 0.89 Å from a 3-fold site of N, with 4 B at 1.61 to 1.89 Å. Those two atoms are 2.63 Å apart. Its largest moments, in μB, are 0.36 on B, 0.18 on B, 0.12 on B and 0.11 on C."}}, {"method": "HSE06", "charge": -3, "stable_for_fermi_levels_eV": [5.27, 5.55], "net_spin_μB": 0, "structure": "One B lies 0.90 Å from a 3-fold site of N, with 4 B at 1.59 to 1.83 Å. One C lies on a 3-fold site of N, with 3 B at 1.45 to 1.49 Å. Those two atoms are 2.71 Å apart.", "energy_eV": {"HSE06": 384.477}, "of_which_Kumagai_Oba_correction_eV": 2.975, "nearest_atoms": ["B -0.63 1.10 0.49", "C 0.63 -1.10 -0.49", "B 0.63 -2.55 -0.49", "B 1.90 -0.35 -0.41", "B -0.64 -0.40 -0.14", "B -1.91 1.83 -0.10", "B 0.68 1.82 -0.09", "B -0.63 1.05 2.32"]}], "search": {"charges_tried": [-5, -4, -3, -2, -1, 0, 1, 2, 3, 4, 5], "r2SCAN_relaxations_in_the_small_cell": 474, "r2SCAN_relaxations_in_the_main_cell": 55, "HSE06_relaxations": 18}, "host_crystal": {"lattice": "measured (Wyckoff, Crystal Structures, volume 1, 1963), with the atoms relaxed in r²SCAN", "primitive_cell_Å": ["2.5040 0.0000 0.0000", "-1.2520 2.1685 0.0000", "0.0000 0.0000 6.6610"], "atoms_Å": ["B 0.0000 1.4457 1.6652", "B 1.2520 0.7228 4.9958", "N 0.0000 1.4457 4.9958", "N 1.2520 0.7228 1.6652"], "static_permittivity_in_r2SCAN_xx_yy_zz": [6.2, 6.2, 3.1], "supercells": {"small": {"atoms": 96, "nearest_image_Å": 10}, "main": {"atoms": 168, "nearest_image_Å": 12.8, "matrix": [[-2, 3, -1], [-2, 3, 1], [5, 3, -1]], "k_point": [0.23, 0.27, 0.25]}, "large": {"atoms": 344, "nearest_image_Å": 15.9}}}, "notes_on_the_results": {"notes_with_values_in_HSE06_unless_they_name_another_method": ["B_N–C_N(+3) has a charge correction of 3.0 eV, so its energy is less sure.", "B_N–C_N(-3) has a charge correction of 3.0 eV, so its energy is less sure.", "B_N(+1) has moved even the far atoms by 0.3 Å, so its energy may depend on the cell.", "B_N(+2) has a state in which atoms of the host have joined or left their sites to take the further holes, which isn't counted. It would lie under the less positive charges for a Fermi level below 0.08 eV."]}, "run_times": ["search of many r²SCAN relaxations, four at a time, in the small cell, 15 runs (96 atoms): 187 to 1,221 s each on 16 vCPUs (AMD EPYC).", "r²SCAN relaxation, in the main cell, 56 runs: 34 to 134 s each on 8 vCPUs (AMD EPYC, Intel Xeon).", "HSE06 band edges, in the primitive cell (4 atoms): 6 s on 32 vCPUs (AMD EPYC).", "r²SCAN band edges, in the primitive cell, 2 runs (4 atoms): 7 s each on 32 vCPUs (AMD EPYC).", "HSE06 relaxation, in the main cell, 19 runs: 5 to 14 s each on one H100.", "r²SCAN relaxation, in the large cell, 7 runs: 4 to 8 s each on one H100.", "PBE0 relaxation, in the main cell, 7 runs: 4 to 7 s each on one H100.", "PBE0 band edges, in the primitive cell (4 atoms): 7 s on 32 vCPUs (AMD EPYC)."]}